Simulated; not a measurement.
{"formula": "Li4Be3(PO4)3Br", "space_group": "P-43n", "property": "lattice thermal conductivity", "of": {"temperature_K": 600}, "method": {"name": "the phonons' Boltzmann equation with three-phonon, four-phonon and isotope scattering, and wave-like tunnelling between branches, on forces from r²SCAN", "program": "The DFT code, phono3py 4.13 and FourPhonon 1.3, with our own scripts for the force constants", "known_error": "In our test of r²SCAN near 300 K on 44 crystals that are bonded in three dimensions, it lay typically 13% above single crystals' measured values and 50% above polycrystals', and one in ten was off by a factor of 2."}, "notes": ["The crystal is taken as perfectly ordered, and any mixing of its elements on one kind of site, as in a solid solution, would usually lower the conductivity, and greatly if their masses differ widely.", "The conductivity is a mean over directions, for the perfect lattice as it is at 0 K, whether or not that survives to this temperature.", "The force constants were fitted to the forces in 32 randomly displaced supercells, with Born charges found by perturbation theory with r²SCAN.", "The strongest bonds set the cubic forces' share, which says little of a loosely held atom.", "The carriers' medians are weighted by the heat that each mode carries, and that of the free path needn't be the product of the other two. These medians follow whichever modes still carry the heat, so more scattering can raise them.", "Branches are counted from the lowest at each wavevector.", "The phonons' mesh has 125 wavevectors, and a listed mode's share of the heat is that of all its equivalent wavevectors together. The modes nearest Γ also stand for the longer waves that the mesh misses, so their shares, and those of the lowest frequencies, depend on the mesh.", "Tunnelling between branches is in the conductivity, and is left out of the shares of the heat and of the medians.", "Wavevectors q are in the reciprocal axes of the conventional cell.", "The remaining notes are on the crystal's structure and ground state.", "The gap in r²SCAN is typically 20 to 30% too narrow, by our tests."], "values": {"conductivity_W_per_m_K": 4.9, "isotopically_pure_conductivity_W_per_m_K": 4.9, "conductivity_in_100_nm_grains_W_per_m_K": 3.4, "frequency_below_which_heat_is_carried_in_100_nm_grains_cm-1": {"50%": 104, "90%": 269}, "percent_of_heat_by_the_lowest_three_branches_in_100_nm_grains": 44, "lattice_thermal_diffusivity_mm2_per_s": 1.6, "isochoric_heat_capacity_MJ_per_m3_K": 3.08, "heat_carriers": {"median_free_path_nm": 52, "median_speed_km_per_s": 3.5, "median_lifetime_ps": 9.4, "percent_of_heat_capacity_that_carries_half_the_heat": 0.34}, "frequency_below_which_heat_is_carried_cm-1": {"50%": 55, "90%": 217}, "percent_of_heat_by_frequency_cm-1": {"0 to 50": 43, "50 to 100": 22, "100 to 150": 17, "150 to 200": 7, "200 to 250": 4, "250 to 300": 2, "300 to 350": 0, "350 to 400": 1, "over 400": 4}, "percent_of_heat_by_branch": {"1": 31, "2": 24, "3": 7, "4": 2, "5": 0, "6": 0, "7 to 138": 36}, "modes_that_carry_the_most_heat": [{"branch": 2, "at": "q = (1/5, 0, 0)", "equivalent_wavevectors": 6, "frequency_cm-1": 36, "speed_km_per_s": 4.1, "lifetime_ps": 42, "percent_of_heat": 12.5}, {"branch": 1, "at": "q = (1/5, 0, 0)", "equivalent_wavevectors": 6, "frequency_cm-1": 36, "speed_km_per_s": 4.1, "lifetime_ps": 42, "percent_of_heat": 12.5}, {"branch": 1, "at": "q = (1/5, 1/5, 0)", "equivalent_wavevectors": 12, "frequency_cm-1": 43, "speed_km_per_s": 3.5, "lifetime_ps": 33, "percent_of_heat": 11.8}, {"branch": 3, "at": "q = (1/5, 0, 0)", "equivalent_wavevectors": 6, "frequency_cm-1": 56, "speed_km_per_s": 6.3, "lifetime_ps": 9.3, "percent_of_heat": 6.3}, {"branch": 2, "at": "q = (1/5, 1/5, 0)", "equivalent_wavevectors": 12, "frequency_cm-1": 49, "speed_km_per_s": 3.4, "lifetime_ps": 17, "percent_of_heat": 5.9}, {"branch": 11, "at": "q = (2/5, 1/5, 0)", "equivalent_wavevectors": 24, "frequency_cm-1": 133, "speed_km_per_s": 5.4, "lifetime_ps": 2.8, "percent_of_heat": 3.7}, {"branch": 1, "at": "q = (1/5, 1/5, 1/5)", "equivalent_wavevectors": 8, "frequency_cm-1": 54, "speed_km_per_s": 3.3, "lifetime_ps": 16, "percent_of_heat": 3.0}, {"branch": 2, "at": "q = (1/5, 1/5, 1/5)", "equivalent_wavevectors": 8, "frequency_cm-1": 54, "speed_km_per_s": 3.3, "lifetime_ps": 16, "percent_of_heat": 3.0}], "heat_capacity_weighted_anharmonic_linewidth_percent_of_frequency": 2.7, "cubic_forces_at_classical_thermal_displacements_percent_of_harmonic": 20, "four_phonon_percent_of_heat_carrying_phonons_scattering": 10, "tunnelling_percent_of_conductivity": 17}, "structure": {"cell": {"a": 8.07}, "sites": [["Li", "8e", 0.1828, 0.1828, 0.1828], ["Be", "6c", 0.25, 0.5, 0], ["P", "6d", 0.25, 0, 0.5], ["O", "24i", 0.0814, 0.3639, 0.6444], ["Br", "2a", 0, 0, 0]], "relaxed_in": "r²SCAN", "starting_structure": "a calculated one from the Materials Project"}, "ground_state": {"method": "r²SCAN", "program": "dft", "energy_above_hull_meV_per_atom": 0, "magnetic_order": "none"}, "notes_on_the_results": {"notes": ["The conductivity would be 11% higher without four-phonon scattering, and unchanged in the relaxation-time approximation.", "Our own correction for the longest sound waves, which phono3py's mesh samples poorly, gives 18% of the conductivity.", "The grains' walls are taken to scatter every phonon. The conductivity in grains includes 0.82 W/(m K) of tunnelling, which was calculated again with the walls' scattering added to the modes' widths.", "Tunnelling isn't calculated again for the mean values without four-phonon scattering and with one isotope of each element, but is held at 0.82 W/(m K).", "By the fitted force constants, the lowest optical mode at Γ is 77 cm⁻¹, with 95% of its kinetic energy on Br; and the lowest mode of the waves that double the cell, at M, is 68 cm⁻¹, with 79% of its kinetic energy on Br and 11% on O. A mode can be low because its atoms are heavy, so these shares needn't show which atom is held most loosely.", "A separate calculation of its harmonic spectrum, by frozen waves, found no imaginary mode at its own wavevectors."]}, "run_times": {"this_property": ["Drawing of randomly displaced supercells: 4 s on 4 vCPUs (AMD EPYC).", "r²SCAN single point, 36 runs: from 11 s (138 atoms, 4 k-points) to 37 s (230 atoms, 4 k-points) on 16 vCPUs (AMD EPYC), summing to 12 min.", "r²SCAN DFPT permittivity and Born charges with their ground state (46 atoms, 3×3×3 k-mesh, further k-points of its own for the field's response): 20 s on 16 vCPUs (AMD EPYC).", "phono3py and FourPhonon, phonon Boltzmann transport with three-phonon scattering and randomly sampled four-phonon processes, after a fit of force constants to given forces (46 atoms, 125 three-phonon q-points): 4.2 min on 16 vCPUs (AMD EPYC).", "Together these used 4.3 vCPU-hours."]}}